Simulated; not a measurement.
{"molecule": "Zr(tBu)Cl3", "what": "How (tert-butyl)trichlorozirconium ionises, takes up an electron and breaks into ions, in the gas", "formula": "C4H9Cl3Zr", "ligands": {"tBu": "tert-butyl"}, "about": "Each species is calculated as one molecule in vacuum, in its lowest form found. Molecules are chosen to fill series, and some have never been made.", "series": ["The ions of M(tBu)Cl3, in the gas", "The ions of ZrCl3X, in the gas", "Ions by the loss of tBu from M(tBu)Cl3, in the gas", "Ions by the loss of X from ZrCl3X, in the gas", "Ions by the loss of Cl from M(tBu)Cl3, in the gas", "Ions by the loss of Cl from ZrCl3X, in the gas"], "method": {"program": "PySCF 2.15.1, with density fitting. Our own code converges most of its orbitals, by direct minimisation, moves the atoms, and does some of its sums in a faster order.", "structures": "Relaxed in ωB97X-D3(BJ) and def2-TZVP (def2-SVP on C and H past 12 atoms), with core potentials beyond Kr, and with diffuse s and p functions for an anion. Differences of its forces gave the harmonic vibrations. Hirshfeld's charges and spins rest on spherical, spin-restricted Hartree–Fock atoms in their ground configurations, with fractional fillings.", "search": "A neutral's shapes, conformers and spins were searched with the learned potential OrbMol-v2, and then with DFT. Each ion was relaxed in its likely spins, first in def2-SVP, from the neutral's structure, from forms that the potential proposed and, with up to 8 atoms, from stretched and bent ones. It's the lowest form that any start reached, even if its bonds changed. Other isomers weren't searched for, and may lie lower.", "energies": "Differences of single points on those structures, with all electrons and scalar relativity (X2C), in x2c-TZVPPall with diffuse s, p and d functions (on H, x2c-TZVPall with a diffuse s). Each electronic state is the lowest found in ωB97X-D3(BJ), and the other methods start from it. Open shells are unrestricted, and so is a singlet where that was found to lower it. The main method is ωB97M-V, whose VV10 term is added after convergence, and B2GP-PLYP is a double hybrid. Each species has the spin that is lowest in ωB97M-V, unless all three other functionals put another lower. PBE0, and r²SCAN more so, tend to spread a hole or an extra electron too widely, which makes such ions too stable. An anion counts only if it holds its electron, in ωB97M-V and at its own structure, since the energy of one that doesn't depends on the basis.", "shared_terms": "Every method's value includes the same spin–orbit shift, from two-component X2C with Boettger's screening, in a split-valence basis, with 30% exact and 70% non-collinear Slater exchange, whose spin part is scaled where a transition metal's spin would otherwise change. In tests that scaling itself lowered a state by up to 0.14 eV (2% of an ionisation energy), and which states had it isn't recorded. The shift can also miss much of a degenerate level's lowering, which matters most in small radicals of heavy metals. Adiabatic values and thresholds are for 0 K, with the same unscaled zero-point energies. Vertical ones have none. An affinity is positive where the anion lies below the neutral.", "neutrals_whose_search_was_refined_in_PBE0-D3(BJ)_in_dft": ["Zr(tBu)Cl3", "ZrCl3", "tBu"]}, "checks_against_measurements": ["On 24 measured vertical ionisation energies of transition metals' compounds (d⁰ and d¹⁰ halides and oxides, metallocenes and two carbonyls), ωB97M-V is off by a mean of 0.22 eV (2.3%), which passes the limit of 5% that was set beforehand, as do its trends. It had no case like this one, so this counts as unchecked.", "On 23 measured adiabatic ionisation energies of transition metals' compounds (small oxides, carbonyls, Cp compounds and three monofluorides), ωB97M-V is off by a mean of 0.22 eV (2.9%), which passes the limit of 5% that was set beforehand, as do its trends. It had no case like this one, so this counts as unchecked.", "On 36 measured adiabatic electron affinities of transition metals' compounds (mostly oxides and carbonyls, with only two halides), ωB97M-V is off by a mean of 0.20 eV (9.8%), which passes the limit of 12% that was set beforehand, as do its trends. It had no case like this one, so this counts as unchecked.", "On 14 measured vertical detachment energies (two thirds of them of metal halides' closed-shell anions), ωB97M-V is off by a mean of 0.13 eV (2.7%), but that is too few to judge. It gave no value for 1 more. Its mean signed error is -2.0%, and its largest is 0.22 eV. Its differences between related molecules are 17% off, and 5 of the 5 that are clearly not zero have the right sign. The other methods' mean errors are PBE0-D3(BJ) 11.1% on 14, r²SCAN-D4 15.0% on 14, B2GP-PLYP-D3(BJ) 5.4% on 14, CCSD(T) 1.2% on 14.", "On 16 measured thresholds of dissociative ionisation (of halomethanes, three hydrides and three carbonyls), ωB97M-V is off by a mean of 0.25 eV (2.1%), which passes the limit of 3% that was set beforehand, as do its trends. It had no case like this one, so this counts as unchecked.", "Vertical affinities and the other thresholds have no check of their own."], "check_of_the_search": "120 of these molecules, of up to 25 atoms, were drawn at random and calculated again from other starts, with twice the search. Of 63 main-group ones, 59 kept their ionisation energies and adiabatic affinity within 0.05 eV (about 0.5% of an ionisation energy), and in 1 a value changed by over 0.2 eV or only one search found the ion. Of 57 with a transition metal, 54 kept their ionisation energies and adiabatic affinity within 0.05 eV (about 0.5% of an ionisation energy), and in none a value changed by over 0.2 eV or only one search found the ion.", "check_in_a_second_code": "Psi4 1.11 repeated ωB97M-V's single points for 56 small molecules drawn at random, from its own first guess and with no search for the electronic state. Of 99 adiabatic ionisation energies and affinities, 88 agree within 0.02 eV (about 0.2% of an ionisation energy, or 1% of an affinity), and 9 differ by over 0.1 eV. In 8 of those Psi4's total energies are the higher, as they would be if it stopped in a higher state. The median difference is 0.3 meV. ", "doubts": ["Some of these results are doubtful; see the notes after them."], "ionisation": {"vertical_ionisation_energy": {"eV": {"ωB97M-V": 8.9, "PBE0-D3(BJ)": 8.74, "r²SCAN-D4": 8.58, "B2GP-PLYP-D3(BJ)": 8.87}, "agreement": "They agree on its sign, and span 0.32 eV (4% of ωB97M-V's).", "of_which_eV": {"spin–orbit": 0.0}}, "adiabatic_ionisation_energy": {"eV": {"ωB97M-V": 8.13, "PBE0-D3(BJ)": 7.97, "r²SCAN-D4": 7.84, "B2GP-PLYP-D3(BJ)": 8.13}, "agreement": "They agree on its sign, and span 0.29 eV (4% of ωB97M-V's).", "of_which_eV": {"zero-point": -0.02, "spin–orbit": 0.0}}, "the_ion's_relaxation_from_the_neutral's_structure_in_ωB97M-V_eV": -0.75, "the_orbital_that_is_emptied_in_ωB97M-V": {"percent_on": {"C 2p": 52, "Zr 4d": 20, "H 1s": 16, "Cl 3p": 4}, "rms_radius_Å": 1.8, "without_that_electron_it_is_a": "doublet"}}, "attachment": {"vertical_electron_affinity": {"eV": {"ωB97M-V": 0.68, "PBE0-D3(BJ)": 0.64, "r²SCAN-D4": 0.52, "B2GP-PLYP-D3(BJ)": 0.51}, "agreement": "They agree on its sign, and span 0.17 eV (25% of ωB97M-V's).", "of_which_eV": {"spin–orbit": 0.01}}, "adiabatic_electron_affinity": {"eV": {"ωB97M-V": 1.24, "PBE0-D3(BJ)": 1.14, "r²SCAN-D4": 1.1, "B2GP-PLYP-D3(BJ)": 1.07}, "agreement": "They agree on its sign, and span 0.17 eV (14% of ωB97M-V's).", "of_which_eV": {"zero-point": 0.03, "spin–orbit": 0.0}}, "anion's_vertical_detachment_energy": {"eV": {"ωB97M-V": 1.75, "PBE0-D3(BJ)": 1.68, "r²SCAN-D4": 1.59, "B2GP-PLYP-D3(BJ)": 1.59}, "agreement": "They agree on its sign, and span 0.16 eV (9% of ωB97M-V's).", "of_which_eV": {"spin–orbit": 0.0}}, "the_ion's_relaxation_from_the_neutral's_structure_in_ωB97M-V_eV": -0.53, "the_extra_electron's_orbital_in_the_relaxed_anion_in_ωB97M-V": {"percent_on": {"Zr 4d": 76, "Cl 3p": 9, "Zr 5s": 6, "beyond the free atoms' filled and partly filled shells": 6}, "rms_radius_Å": 1.6, "without_that_electron_it_is_a": "singlet"}}, "breaking": {"a_threshold_is": "The least energy that an electron has to bring, for two parts at rest in their lowest forms. An ion can appear later than that, since no barrier or rate of breaking is calculated, and attachment happens only at the molecule's resonances, which aren't calculated either. A negative threshold means that the step gives out energy. To break a bond into neutrals or an ion pair, an electron usually has to excite the molecule first, which can take several eV more than the energy given. Only the breaks that are listed were calculated, and another, such as one within a ligand or the loss of H2 or HX, may need less.", "breaks": [{"parts": [{"species": "ZrCl3", "name": "zirconium trichloride", "spins": {"ZrCl3": "doublet", "ZrCl3⁺": "singlet", "ZrCl3⁻": "singlet"}, "in_ωB97M-V_eV": {"adiabatic ionisation energy": 7.89, "adiabatic electron affinity": 1.42}}, {"species": "tBu", "name": "tert-butyl radical", "spins": {"tBu": "doublet", "tBu⁺": "singlet", "tBu⁻": "singlet"}, "in_ωB97M-V_eV": {"adiabatic ionisation energy": 6.61, "adiabatic electron affinity": -0.14}}], "thresholds": [{"bond dissociation energy at 0 K": "Zr(tBu)Cl3 → ZrCl3 + tBu", "eV": {"ωB97M-V": 2.61, "PBE0-D3(BJ)": 2.53, "r²SCAN-D4": 2.43, "B2GP-PLYP-D3(BJ)": 2.75}, "agreement": "They agree on its sign, and span 0.32 eV (12% of ωB97M-V's).", "of_which_eV": {"zero-point": -0.09, "spin–orbit": 0.0}}, {"dissociative ionisation": "e⁻ + Zr(tBu)Cl3 → ZrCl3⁺ + tBu + 2 e⁻", "eV": {"ωB97M-V": 10.5, "PBE0-D3(BJ)": 10.35, "r²SCAN-D4": 10.2, "B2GP-PLYP-D3(BJ)": 10.57}, "agreement": "They agree on its sign, and span 0.37 eV (4% of ωB97M-V's).", "of_which_eV": {"zero-point": -0.07, "spin–orbit": 0.0}, "dissociation_energy_of_Zr(tBu)Cl3⁺_into_these_in_ωB97M-V_eV": 2.36}, {"dissociative ionisation": "e⁻ + Zr(tBu)Cl3 → ZrCl3 + tBu⁺ + 2 e⁻", "eV": {"ωB97M-V": 9.22, "PBE0-D3(BJ)": 9.28, "r²SCAN-D4": 9.21, "B2GP-PLYP-D3(BJ)": 9.46}, "agreement": "They agree on its sign, and span 0.25 eV (3% of ωB97M-V's).", "of_which_eV": {"zero-point": -0.08, "spin–orbit": 0.0}, "dissociation_energy_of_Zr(tBu)Cl3⁺_into_these_in_ωB97M-V_eV": 1.09}, {"dissociative attachment": "e⁻ + Zr(tBu)Cl3 → ZrCl3⁻ + tBu", "eV": {"ωB97M-V": 1.19, "PBE0-D3(BJ)": 1.24, "r²SCAN-D4": 1.14, "B2GP-PLYP-D3(BJ)": 1.45}, "agreement": "They agree on its sign, and span 0.31 eV (26% of ωB97M-V's).", "of_which_eV": {"zero-point": -0.11, "spin–orbit": 0.0}, "dissociation_energy_of_Zr(tBu)Cl3⁻_into_these_in_ωB97M-V_eV": 2.43}, {"dissociative attachment": "e⁻ + Zr(tBu)Cl3 → ZrCl3 + tBu⁻", "eV": {"ωB97M-V": 2.75, "PBE0-D3(BJ)": 2.78, "r²SCAN-D4": 2.66, "B2GP-PLYP-D3(BJ)": 2.89}, "agreement": "They agree on its sign, and span 0.23 eV (8% of ωB97M-V's).", "of_which_eV": {"zero-point": -0.16, "spin–orbit": 0.0}, "dissociation_energy_of_Zr(tBu)Cl3⁻_into_these_in_ωB97M-V_eV": 3.98}, {"ion pair": "e⁻ + Zr(tBu)Cl3 → ZrCl3⁻ + tBu⁺ + e⁻", "eV": {"ωB97M-V": 7.8, "PBE0-D3(BJ)": 7.99, "r²SCAN-D4": 7.92, "B2GP-PLYP-D3(BJ)": 8.16}, "agreement": "They agree on its sign, and span 0.36 eV (5% of ωB97M-V's).", "of_which_eV": {"zero-point": -0.11, "spin–orbit": 0.0}}]}, {"parts": [{"species": "Zr(tBu)Cl2", "name": "(tert-butyl)dichlorozirconium", "spins": {"Zr(tBu)Cl2": "doublet", "Zr(tBu)Cl2⁺": "singlet", "Zr(tBu)Cl2⁻": "singlet"}, "in_ωB97M-V_eV": {"adiabatic ionisation energy": 6.56, "adiabatic electron affinity, to Zr(tBu)Cl2⁻ (rearranged)": 0.88}, "notes": ["Zr(tBu)Cl2 has 2 further Zr–H contacts at a bonding distance (2.34, 2.35 Å).", "Zr(tBu)Cl2⁻ has 2 stretched or broken Zr–H bonds (3.24, 3.28 Å).", "In the search's def2-SVP, the lowest form with the neutral's bonds is a triplet 0.1 eV higher, which may not be a minimum."]}, {"species": "Cl", "name": "chlorine atom", "spins": {"Cl": "doublet", "Cl⁺": "triplet", "Cl⁻": "singlet"}, "in_ωB97M-V_eV": {"adiabatic ionisation energy": 12.99, "adiabatic electron affinity": 3.59}}], "thresholds": [{"bond dissociation energy at 0 K": "Zr(tBu)Cl3 → Zr(tBu)Cl2 + Cl", "eV": {"ωB97M-V": 5.05, "PBE0-D3(BJ)": 5.01, "r²SCAN-D4": 5.06, "B2GP-PLYP-D3(BJ)": 5.14}, "agreement": "They agree on its sign, and span 0.13 eV (3% of ωB97M-V's).", "of_which_eV": {"zero-point": -0.03, "spin–orbit": -0.04}}, {"dissociative ionisation": "e⁻ + Zr(tBu)Cl3 → Zr(tBu)Cl2⁺ + Cl + 2 e⁻", "eV": {"ωB97M-V": 11.61, "PBE0-D3(BJ)": 11.55, "r²SCAN-D4": 11.6, "B2GP-PLYP-D3(BJ)": 11.63}, "agreement": "They agree on its sign, and span 0.08 eV (1% of ωB97M-V's).", "of_which_eV": {"zero-point": -0.02, "spin–orbit": -0.04}, "dissociation_energy_of_Zr(tBu)Cl3⁺_into_these_in_ωB97M-V_eV": 3.48}, {"dissociative ionisation": "e⁻ + Zr(tBu)Cl3 → Zr(tBu)Cl2 + Cl⁺ + 2 e⁻", "eV": {"ωB97M-V": 18.03, "PBE0-D3(BJ)": 17.98, "r²SCAN-D4": 18.09, "B2GP-PLYP-D3(BJ)": 18.03}, "agreement": "They agree on its sign, and span 0.11 eV (1% of ωB97M-V's).", "of_which_eV": {"zero-point": -0.03, "spin–orbit": -0.01}, "dissociation_energy_of_Zr(tBu)Cl3⁺_into_these_in_ωB97M-V_eV": 9.9}, {"dissociative attachment": "e⁻ + Zr(tBu)Cl3 → Zr(tBu)Cl2⁻ (rearranged) + Cl", "eV": {"ωB97M-V": 4.16, "PBE0-D3(BJ)": 4.22, "r²SCAN-D4": 4.23, "B2GP-PLYP-D3(BJ)": 4.32}, "agreement": "They agree on its sign, and span 0.16 eV (4% of ωB97M-V's).", "of_which_eV": {"zero-point": -0.08, "spin–orbit": -0.04}, "dissociation_energy_of_Zr(tBu)Cl3⁻_into_these_in_ωB97M-V_eV": 5.4}, {"dissociative attachment": "e⁻ + Zr(tBu)Cl3 → Zr(tBu)Cl2 + Cl⁻", "eV": {"ωB97M-V": 1.46, "PBE0-D3(BJ)": 1.49, "r²SCAN-D4": 1.49, "B2GP-PLYP-D3(BJ)": 1.63}, "agreement": "They agree on its sign, and span 0.17 eV (12% of ωB97M-V's).", "of_which_eV": {"zero-point": -0.03, "spin–orbit": 0.0}, "dissociation_energy_of_Zr(tBu)Cl3⁻_into_these_in_ωB97M-V_eV": 2.7}, {"ion pair": "e⁻ + Zr(tBu)Cl3 → Zr(tBu)Cl2⁺ + Cl⁻ + e⁻", "eV": {"ωB97M-V": 8.02, "PBE0-D3(BJ)": 8.03, "r²SCAN-D4": 8.03, "B2GP-PLYP-D3(BJ)": 8.12}, "agreement": "They agree on its sign, and span 0.10 eV (1% of ωB97M-V's).", "of_which_eV": {"zero-point": -0.02, "spin–orbit": 0.0}}]}], "notes": ["In ωB97M-V the lowest dissociative ionisation here is e⁻ + Zr(tBu)Cl3 → ZrCl3 + tBu⁺ + 2 e⁻, at 9.22 eV. It's the lowest in the other methods too.", "In ωB97M-V the lowest dissociative attachment here is e⁻ + Zr(tBu)Cl3 → ZrCl3⁻ + tBu, at 1.19 eV. It's the lowest in the other methods too."]}, "structures": [{"species": "Zr(tBu)Cl3", "spin": "singlet", "in_ωB97X-D3(BJ)": {"parts": [{"part": "Zr", "count": 1, "Hirshfeld_charge_e": 0.61}, {"part": "tBu", "count": 1, "distances_Å": {"Zr–C": 2.16}, "Hirshfeld_charge_e": -0.03}, {"part": "Cl", "count": 3, "distances_Å": {"Zr–Cl": 2.337}, "Hirshfeld_charge_e": -0.19}], "angles_degrees": {"C–Zr–Cl": [106], "Cl–Zr–Cl": [113]}, "zero_point_energy_eV": 3.372, "atoms_Å": "Zr 0.000 0.000 0.000; C 1.401 -2.207 -1.471; C 0.844 -0.819 -1.812; C 1.952 0.137 -2.272; C -0.291 -0.903 -2.841; H 0.617 -2.889 -1.102; H 2.197 -2.158 -0.710; H 1.841 -2.675 -2.372; H 2.754 0.233 -1.521; H 1.565 1.147 -2.490; H 2.422 -0.238 -3.201; H 0.087 -1.313 -3.796; H -1.107 -1.564 -2.505; H -0.724 0.087 -3.063; Cl -0.817 2.110 -0.585; Cl -1.682 -1.492 0.638; Cl 1.764 0.095 1.530"}}, {"species": "Zr(tBu)Cl3⁺", "spin": "doublet", "⟨S²⟩_in_ωB97M-V": 0.75, "starts_relaxed": {"by the learned potential": 20, "by DFT": 3}, "in_ωB97X-D3(BJ)": {"parts": [{"part": "Zr", "count": 1, "Hirshfeld_charge_e": 0.66, "Hirshfeld_spin": 0.18}, {"part": "tBu", "count": 1, "distances_Å": {"Zr–C": 2.372}, "Hirshfeld_charge_e": 0.61, "Hirshfeld_spin": 0.78}, {"part": "Cl", "count": 1, "distances_Å": {"Zr–Cl": 2.293}, "Hirshfeld_charge_e": -0.09, "Hirshfeld_spin": 0.04}, {"part": "Cl", "count": 2, "distances_Å": {"Zr–Cl": 2.282}, "Hirshfeld_charge_e": -0.09, "Hirshfeld_spin": 0.0}], "angles_degrees": {"C–Zr–Cl": [103, 118], "Cl–Zr–Cl": [109, 112]}, "zero_point_energy_eV": 3.355, "atoms_Å": "Zr 0.000 0.000 0.000; C -2.182 0.004 -1.667; C -1.735 -1.273 -0.999; C -0.652 -2.061 -1.695; C -2.636 -1.955 -0.026; H -2.936 0.551 -1.086; H -2.613 -0.253 -2.654; H -1.360 0.705 -1.945; H -0.343 -2.953 -1.135; H 0.256 -1.474 -1.970; H -1.034 -2.377 -2.685; H -3.407 -2.516 -0.596; H -3.174 -1.240 0.614; H -2.101 -2.690 0.593; Cl 1.458 1.086 -1.398; Cl -1.129 1.464 1.337; Cl 1.075 -1.530 1.307"}}, {"species": "Zr(tBu)Cl3⁻", "spin": "doublet", "⟨S²⟩_in_ωB97M-V": 0.75, "starts_relaxed": {"by the learned potential": 20, "by DFT": 2}, "in_ωB97X-D3(BJ)": {"parts": [{"part": "Zr", "count": 1, "Hirshfeld_charge_e": 0.39, "Hirshfeld_spin": 0.82}, {"part": "tBu", "count": 1, "distances_Å": {"Zr–C": 2.266}, "Hirshfeld_charge_e": -0.37, "Hirshfeld_spin": 0.06}, {"part": "Cl", "count": 1, "distances_Å": {"Zr–Cl": 2.445}, "Hirshfeld_charge_e": -0.36, "Hirshfeld_spin": 0.04}, {"part": "Cl", "count": 2, "distances_Å": {"Zr–Cl": 2.442}, "Hirshfeld_charge_e": -0.33, "Hirshfeld_spin": 0.04}], "angles_degrees": {"C–Zr–Cl": [97, 122], "Cl–Zr–Cl": [105, 106, 131]}, "zero_point_energy_eV": 3.338, "atoms_Å": "Zr 0.000 0.000 0.000; C 0.160 -3.094 -0.311; C 0.063 -1.888 -1.252; C 1.267 -1.866 -2.200; C -1.237 -1.979 -2.058; H 0.122 -4.052 -0.878; H 1.099 -3.089 0.268; H -0.674 -3.116 0.414; H 1.315 -2.786 -2.824; H 1.223 -1.006 -2.892; H 2.220 -1.800 -1.646; H -1.285 -2.927 -2.640; H -1.336 -1.146 -2.774; H -2.127 -1.957 -1.403; Cl -1.763 0.404 1.645; Cl 2.023 -0.432 1.299; Cl -0.442 1.565 -1.822"}}], "notes_on_the_results": {"doubts": ["The methods disagree on the spin of ZrCl3⁻: the triplet is lower in PBE0-D3(BJ), by up to 0.02 eV. The relaxed ZrCl3⁻ is taken as the singlet in every method.", "In the reference determinant of B2GP-PLYP-D3(BJ), ZrCl3⁻ is a mixture of spins (⟨S²⟩ is 0.62, against 0.00 for a pure singlet), which makes B2GP-PLYP-D3(BJ) less sure.", "The methods disagree on the spin of Zr(tBu)Cl2⁻: the triplet is lower in PBE0-D3(BJ) and r²SCAN-D4, by up to 0.05 eV. The relaxed Zr(tBu)Cl2⁻ is taken as the singlet in every method.", "In ωB97M-V, Zr(tBu)Cl2⁻ is a mixture of spins (⟨S²⟩ is 0.40, against 0.00 for a pure singlet), and no energy is corrected for that."]}, "run_times": ["ωB97X-D3(BJ) relaxations of a neutral species, with its vibrations, and its single points in four functionals and with spin–orbit coupling, and its ions at that structure, its Hartree–Fock orbitals and its dipole in small fields, in PySCF, 2 runs (16 to 17 atoms): 1,202 to 1,910 s each on 8 vCPUs (AMD EPYC).", "search over the ions' shapes, conformers and spins, with the learned potential OrbMol-v2, 4 runs (4 to 17 atoms): 20 to 93 s each on 4 vCPUs (AMD EPYC).", "ωB97X-D3(BJ) relaxations of a cation, with its vibrations, and its single points in four functionals and with spin–orbit coupling, in PySCF, 2 runs (16 to 17 atoms): 748 to 1,839 s each on 8 vCPUs (AMD EPYC).", "ωB97X-D3(BJ) relaxations of an anion, with its vibrations, and its single points in four functionals and with spin–orbit coupling, in PySCF, 2 runs (16 to 17 atoms): 2,184 to 2,546 s each on 8 vCPUs (AMD EPYC, Intel Xeon).", "ωB97X-D3(BJ) relaxations of a neutral species, with its vibrations, and its single points in four functionals and with spin–orbit coupling, and its ions at that structure, its Hartree–Fock orbitals and its dipole in small fields, in PySCF, 3 runs (1 to 13 atoms): 20 to 479 s each on 4 vCPUs (AMD EPYC).", "ωB97X-D3(BJ) relaxations of a cation, with its vibrations, and its single points in four functionals and with spin–orbit coupling, in PySCF, 3 runs (1 to 13 atoms): 14 to 255 s each on 4 vCPUs (AMD EPYC).", "ωB97X-D3(BJ) relaxations of an anion, with its vibrations, and its single points in four functionals and with spin–orbit coupling, in PySCF, 3 runs (1 to 13 atoms): 13 to 1,141 s each on 4 vCPUs (AMD EPYC).", "search over shapes, conformers and spins, with the learned potential OrbMol-v2 (16 atoms): 29 s on 4 vCPUs (Intel Xeon)."]}